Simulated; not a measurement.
{"formula": "Sn5Se7", "space_group": "C2/m", "property": "lattice thermal conductivity", "of": {"temperature_K": 600}, "method": {"name": "the phonons' Boltzmann equation with three-phonon, four-phonon and isotope scattering but none by electrons, and wave-like tunnelling between branches, on forces from r²SCAN+rVV10", "program": "The DFT code, phono3py 4.13 and FourPhonon 1.3, with our own scripts for the force constants", "known_error": "In our tests near 300 K, some in PBEsol, crystals that were too anharmonic for this method or had imaginary modes came out at 0.3 to 4 times the measured value."}, "notes": ["An element's sites are numbered in the order in which the structure lists them.", "The supercells' electrons are smeared by 0.2 eV, which weakens any anomaly that comes from the Fermi surface.", "Wavevectors q are in the reciprocal axes of the conventional cell.", "The values leave out spin–orbit coupling."], "caution": "Some of these results are doubtful; see the notes after them.", "values": {"conductivity_W_per_m_K": null}, "structure": {"cell": {"a": 13.222, "b": 4.012, "c": 12.471, "beta": 104.15}, "sites": [["Sn", "2a", 0, 0, 0], ["Sn", "4i", 0.1245, 0, 0.4388], ["Sn", "4i", 0.3349, 0, 0.1815], ["Se", "2d", 0, 0.5, 0.5], ["Se", "4i", 0.0131, 0, 0.7879], ["Se", "4i", 0.2697, 0, 0.6378], ["Se", "4i", 0.3523, 0, 0.9609]], "relaxed_in": "r²SCAN+rVV10", "starting_structure": "a calculated one from the Alexandria database"}, "ground_state": {"method": "r²SCAN+rVV10", "program": "dft", "energy_above_hull_meV_per_atom": 28, "magnetic_order": "none"}, "notes_on_the_results": {"notes": ["The conductivity isn't settled, since in displacements as large as thermal motion's at 600 K the cubic forces are 30.8% of the harmonic ones, and we trust force constants of the lattice at rest only up to 30%. The fitted force constants give no imaginary phonon.", "Its phonons' widths are on average 8.4% of their frequencies, where we trust this perturbation theory only up to 8%. The solution itself came to 0.57 W/(m K), as a mean over directions. That and the figures below may be far off, and count as no values. In our tests, crystals that were too anharmonic mostly came out at 0.4 to 0.9 times their measured conductivities, but CuI at 4 times. The force constants were fitted to the forces in 118 randomly displaced supercells, without the long-range forces of Born charges, which need a gap.", "By direction, the solution came to 0.43 W/(m K) along a, 0.94 along b and 0.33 along c.", "In r²SCAN+rVV10 the crystal has no gap, or one of under 0.1 eV. Heat that electrons carry, which is most of a good metal's, is left out, and so is their scattering of phonons. In our test, InAs, InSb and black phosphorus, whose calculated gaps are under 0.1 eV, came within 13% of their measured conductivities. Cu, TiC and θ-TaN came within 15% of the lattice's part in published calculations that have that scattering, but W was 4 times as high. Al was about 2 to 3.5 times as high as published even without it. TiN, HfN, TaC and NbC, which were checked for their high values, were 4 to 9 times as high as published lattice parts.", "The heat capacity is 1.54 MJ/(m³ K). In displacements as large as classical thermal motion's, the cubic forces are 31% of the harmonic ones. The strongest bonds set that figure, which says little of a loosely held atom. Over all the modes, most of which carry little heat, the phonons' widths are on average 8.4% of their frequencies. Four-phonon collisions make 17% of the scattering of those that carry the heat.", "Half of the heat is carried by phonons below 35 cm⁻¹, and nine tenths below 97, in a spectrum that reaches 198. Half is carried by free paths of over 3.0 nm, in modes that hold 2.2% of the heat capacity. Half is carried by phonons that are faster than 1.4 km/s, and half by those that live longer than 2.2 ps. These medians follow whichever modes still carry the heat, so more scattering can raise them. Those figures are of the mean over directions. In the worst one, half of the heat is carried by modes that hold 0.26% of the heat capacity, and the carriers' velocities have a median component that way of 0.92 km/s, and their lifetimes a median of 6.3 ps. In the best, those are 2.3%, 1.2 km/s and 1.8 ps.", "By frequency, in steps of 20 cm⁻¹ from zero, the shares of the heat are 25, 30, 18, 11, 6, 3 and 2%, with 4% above 140. By branch, counted from the lowest at each wavevector, the first 6 carry 16, 18, 17, 6, 6 and 5%, and the other 30 together 33%.", "These are the 8 modes with the largest shares of the heat on this mesh of 750 wavevectors, each with its number of equivalent wavevectors, its frequency, speed and lifetime, and their joint share: branch 3 at q = (0, 1/15, 0), ×2, 21 cm⁻¹, 3.6 km/s, 11 ps, 2.6%; branch 3 at q = (0, 1/15, 1/5), ×4, 25 cm⁻¹, 3.1 km/s, 6.8 ps, 2.0%; branch 1 at q = (0, 1/15, 0), ×2, 10 cm⁻¹, 1.8 km/s, 27 ps, 1.6%; branch 2 at q = (0, 1/15, 0), ×2, 12 cm⁻¹, 2.2 km/s, 17 ps, 1.5%; branch 2 at q = (0, 0, 1/5), ×2, 9 cm⁻¹, 1.6 km/s, 34 ps, 1.5%; branch 2 at q = (1/5, 1/15, 0), ×4, 13 cm⁻¹, 1.7 km/s, 18 ps, 1.5%; branch 3 at q = (1/5, 1/15, 0), ×4, 27 cm⁻¹, 3.2 km/s, 4.5 ps, 1.4%; branch 3 at q = (1/5, 0, −1/5), ×2, 18 cm⁻¹, 2.4 km/s, 12 ps, 1.2%. The modes nearest Γ also stand for the longer waves that the mesh misses, so their shares, and those of the lowest frequencies, depend on the mesh. The four-phonon rates are sampled at random, so the lifetime and share of a mode that is scattered mostly that way can be far off.", "It would be 16% higher without four-phonon scattering, the same with one isotope of each element, and 2% lower by relaxation times, which treat every collision as resisting the flow. Tunnelling between modes gives 35% of it, or 0.20 W/(m K), which is left out of the shares of the heat above. Our own correction for the longest sound waves, which phono3py's mesh samples poorly, gives 7% of the conductivity. In grains of 100 nm, whose walls scatter every phonon, it is 0.53 W/(m K), or 93% as much. That includes 0.20 W/(m K) of tunnelling, which was calculated again with the walls' scattering added to the modes' widths. Of the heat in those grains, tunnelling aside, half is carried below 39 cm⁻¹ and nine tenths below 101, and the lowest three branches carry 47%. With tunnelling, the conductivity within such a grain is 0.41 W/(m K) along a, 0.88 along b and 0.30 along c. Tunnelling isn't calculated again for the mean values without four-phonon scattering and with one isotope of each element, but is held at 0.20 W/(m K).", "By the fitted force constants, the lowest optical mode at Γ is 31 cm⁻¹, moving the atoms mostly along a, with 53% of its kinetic energy on Sn (26% on Sn2 and 18% on Sn3) and 47% on Se (17% on Se1 and 14% on Se3); and the lowest mode of the waves that double the cell, at the zone-boundary point q = (1, 0, 0), is 15 cm⁻¹, with 53% of its kinetic energy on Se (27% on Se2 and 18% on Se1) and 47% on Sn (26% on Sn3 and 16% on Sn1). Under 40 cm⁻¹ the fit can be off by tens of cm⁻¹, and can hide a weak instability. A mode can be low because its atoms are heavy, so these shares needn't show which atom is held most loosely.", "At 600 K its phonons are strongly damped. Heat then also shifts their frequencies, which is left out, and can change the value by a third or more.", "A separate calculation of its harmonic spectrum, by frozen waves, found no imaginary mode at its own wavevectors."]}, "run_times": {"this_property": ["Drawing of randomly displaced supercells: 1 s on 4 vCPUs (AMD EPYC).", "r²SCAN+rVV10 single point, 122 runs: from 21 s (36 atoms, 18 k-points) to 2.0 min (60 atoms, 30 k-points) on 16 vCPUs (AMD EPYC), summing to 84 min.", "phono3py and FourPhonon, phonon Boltzmann transport with three-phonon scattering and randomly sampled four-phonon processes, after a fit of force constants to given forces (12 atoms, 750 three-phonon q-points): 8.9 min on 16 vCPUs (Intel Xeon).", "Together these used 25 vCPU-hours."]}}